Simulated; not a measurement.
{"formula": "La2Al2I", "space_group": "P6_3/mmc", "property": "surface energy and work function", "of": {"face": "(1 0 -1 0)", "termination": "half a plane of La, with Al2I at 1.27 Å beneath it as cut"}, "method": {"name": "r²SCAN+rVV10 on a slab", "program": "dft", "known_error": "In our r²SCAN tests, work functions were 0.2 eV too low on average and up to 0.7 (37 faces of 16 crystals), and five elements' mean surface energies within 21% of measurement; compounds' are untested."}, "notes": ["The surface stress is rough: in our test on one face of a metal, it went from 0.8 to 1.9 N/m with the mesh and the thickness.", "The cut leaves half of one plane on each side, and a face that ends in a whole plane can have very different values.", "The cut breaks 15.5 La–Al (3.22 to 3.37 Å), 5.2 La–I (3.43 Å) and 2.6 Al–Al (2.54 Å) bonds per nm², for the two new faces together.", "The slab is bare and stoichiometric. A learned potential (PET-OMat) chose its cut and starting positions, from which r²SCAN+rVV10 relaxed it. A reconstruction may have been missed, and no other thickness was tried.", "The values leave out spin–orbit coupling."], "structure": {"cell": {"a": 4.382, "c": 17.66}, "sites": [["La", "4e", 0, 0, 0.1192], ["Al", "4f", "1/3", "2/3", 0.5064], ["I", "2c", "1/3", "2/3", 0.25]], "relaxed_in": "r²SCAN+rVV10", "starting_structure": "a measured one from the Crystallography Open Database", "slab": {"atoms": 30, "thickness_A": 11.4, "surface_cell": {"a": 4.38, "b": 17.66, "gamma": 90.0}}}, "values": {"surface_energy_J_per_m2": 1.22, "work_function_eV": 3.11, "tensile_surface_stress_averaged_over_directions_N_per_m": 0.4, "outer_atoms_move_out_from_slab_middle_A": {"La": -0.17}}, "ground_state": {"method": "r²SCAN+rVV10", "program": "dft", "energy_above_hull_meV_per_atom": 0, "magnetic_order": "none"}, "notes_on_the_results": {"notes": ["Another cut of this face gives 1.15 J/m²."]}, "run_times": {"this_property": ["The learned potential PET-OMat, first guess at the structure, which DFT may not use (10 atoms): 10 s on 4 vCPUs (AMD EPYC).", "The learned potential PET-OMat, screening and relaxations of candidate slabs, 3 runs (at most 112 atoms): from 37 s (1 face) to 2.2 min (14 faces) on 16 vCPUs (AMD EPYC), summing to 3.5 min.", "r²SCAN+rVV10 relaxation in a fixed cell, 5 runs (cell with vacuum): from 1.8 min (10 atoms, 81 k-points, 3 steps) to 6.4 min (30 atoms, 18 k-points, 5 steps) on 16 vCPUs (Intel Xeon), summing to 20 min.", "r²SCAN+rVV10 single point, 9 runs: from 13 s (10 atoms, 676 k-points) to 2.6 min (30 atoms, 39 k-points, cell with vacuum) on 16 vCPUs, summing to 8.2 min.", "Together these used 8.4 vCPU-hours.", "These runs were for 5 cuts of its faces together."]}}